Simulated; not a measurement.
{"formula": "SrRh2PdGa4", "space_group": "R-3m", "property": "Bader charges", "method": {"name": "r²SCAN, with Bader's analysis of the density", "program": "our DFT code", "known_error": "In our tests on over 100 crystals, our DFT code's and VASP's mean charges of an element differed by 0.01 e in the median, and by about 0.3 e at most, in perchlorates, where our DFT code's match a calculation with all the electrons."}, "notes": ["Sites are numbered by element in the order of the structure's list, and are given only where an element's atoms differ by 0.05 e or more.", "A Bader charge is not an oxidation state: in a salt it's usually smaller, and in an alloy it also counts how the atoms share the space.", "Our own script averages the atoms' charges, and gives any maximum of the density on a bond between two like atoms of a non-metal or metalloid to those atoms.", "Electrons between the atoms, as in an electride, count as an atom's unless the density has a maximum there."], "structure": {"cell": {"a": 4.234, "c": 27.978}, "sites": [["Sr", "3a", 0, 0, 0], ["Rh", "6c", 0, 0, 0.2262], ["Pd", "3b", 0, 0, 0.5], ["Ga", "6c", 0, 0, 0.1314], ["Ga", "6c", 0, 0, 0.4072]], "relaxed_in": "r²SCAN", "starting_structure": "a calculated one from the Alexandria database"}, "values": {"mean_charges_e": {"Sr": 1.35, "Rh": -0.88, "Pd": -0.5, "Ga": 0.23}, "charges_of_unlike_sites_e": {"Ga1": 0.57, "Ga2": -0.11}, "mean_basin_volumes_Å3": {"Sr": 20.4, "Rh": 20.7, "Pd": 15.7, "Ga": 16.8}}, "ground_state": {"method": "r²SCAN", "program": "our DFT code", "energy_above_hull_meV_per_atom": 93, "magnetic_order": "none"}, "run_times": {"this_property": ["Our DFT code, r²SCAN single point with Bader charges (8 atoms, 722 k-points): 34 s on 4 vCPUs (Intel Xeon)."]}}